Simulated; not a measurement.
{"formula": "CuH8C10O4F6", "space_group": "P-1", "property": "band gap", "method": {"name": "HSE06, without phonons or spin–orbit coupling", "program": "dft", "known_error": "In our tests on nine magnetic oxides of copper, HSE06's gap was always wider than the measured one, by 1.4 eV on average."}, "notes": ["The least direct gap is taken within one spin.", "Excitations within a partly filled d shell can absorb light far below this gap.", "Coordinates of k are in the reciprocal axes of the conventional cell.", "The remaining notes are on the crystal's structure and ground state.", "r²SCAN binds monovalent Cu in oxides too weakly against divalent Cu and the metal, by about 0.1 eV for each Cu atom in our test against measurement. So it makes Cu₂O unstable against CuO and Cu, though the real one is stable.", "r²SCAN+rVV10 can choose the wrong magnetic order, or give one to a crystal that really has none."], "caution": "The crystal's structure or ground state is in some doubt; see the notes after the results.", "structure": {"cell": {"a": 4.582, "b": 7.909, "c": 8.485, "alpha": 92.3, "beta": 100.39, "gamma": 106.97}, "sites": [["Cu", "1a", 0, 0, 0], ["H", "2i", 0.2339, 0.067, 0.6567], ["H", "2i", 0.2518, 0.5161, 0.1056], ["H", "2i", 0.3552, 0.3651, 0.8969], ["H", "2i", 0.5272, 0.6057, 0.2886], ["C", "2i", 0.2555, 0.7323, 0.6265], ["C", "2i", 0.3774, 0.7982, 0.1536], ["C", "2i", 0.4238, 0.0507, 0.7441], ["C", "2i", 0.4508, 0.627, 0.164], ["C", "2i", 0.473, 0.8866, 0.747], ["O", "2i", 0.1411, 0.7998, 0.0505], ["O", "2i", 0.3191, 0.1597, 0.161], ["F", "2i", 0.0578, 0.783, 0.5151], ["F", "2i", 0.0854, 0.6062, 0.702], ["F", "2i", 0.4225, 0.6571, 0.5479]], "relaxed_in": "r²SCAN+rVV10", "starting_structure": "a measured one from the Crystallography Open Database"}, "values": {"band_gap_eV": 3.86, "gap_type": "indirect, but nearly direct", "valence_top_at": "zone-boundary point k = (0.5, 0, 0)", "conduction_bottom_at": "zone-boundary point k = (0.5, −0.5, 0)", "least_direct_gap_eV": 3.87, "least_direct_gap_at": "zone-boundary point k = (0.5, −0.5, 0)", "sizes_of_the_largest_moments_within_atomic_spheres_μB": {"Cu": 0.73}}, "ground_state": {"method": "r²SCAN+rVV10", "program": "dft", "energy_above_hull_meV_per_atom": 260, "band_gap_eV": 1.76, "magnetic_order": "ferromagnetic", "kind_of_order_is_decided_in_this_method": false}, "notes_on_the_results": {"notes": ["Both edges belong to the minority spin.", "The remaining notes are on the crystal's structure and ground state.", "Its volume ends 8% smaller than in the measured structure from which it began. The calculation leaves out thermal and zero-point expansion.", "The magnetic order is undecided, since the lowest states are too close to rank with confidence."]}, "run_times": {"this_property": ["HSE06 single point with band energies (29 atoms, 30 k-points, bands at 7 k-points, spin-polarised): 38 s on 16 vCPUs (AMD EPYC)."]}}